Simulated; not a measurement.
{"formula": "LiHfAu", "space_group": "P4/nmm", "property": "Mössbauer parameters", "of": {"nucleus": "197Au"}, "method": {"name": "r²SCAN", "program": "dft", "known_error": "Those of linear gold(I) were 11 to 38% too small, and those of square-planar gold(III) up to 1.9 mm/s off, most of all where the measured one is near zero."}, "notes": ["Spin–orbit coupling is left out, which can move the gradients at and beside Hf and Au. In our tests it moved some heavy elements' by next to nothing, and Bi's in Bi₂Se₃ by over half.", "The line was fitted to shifts from −1.47 to +2.45 mm/s, so one outside that range may be further off."], "values": {"sites": {"Au": {"isomer_shift_mm_per_s": null, "quadrupole_splitting_mm_per_s": -1.57, "Vzz_1e21_V_per_m2": -14.8, "asymmetry": 0, "Vzz_axis": "along c (towards a neighbouring Li)"}}}, "structure": {"origin_choice": 2, "cell": {"a": 3.333, "c": 9.563}, "sites": [["Li", "2c", 0.25, 0.25, 0.0718], ["Hf", "2c", 0.25, 0.25, 0.397], ["Au", "2c", 0.25, 0.25, 0.774]], "relaxed_in": "r²SCAN", "starting_structure": "a guess, made by putting other elements into another crystal's structure, and relaxing or resizing it with learned potentials"}, "ground_state": {"method": "r²SCAN", "program": "dft", "energy_above_hull_meV_per_atom": 0, "magnetic_order": "none"}, "notes_on_the_results": {"notes": ["The parameters are for atoms at rest. Velocities are for the γ ray of 77.3 keV. The splitting has the sign of eQVzz, for the ground level's tabulated quadrupole moment Q of +547 mb (Stone, IAEA, INDC(NDS)-0833, 2021).", "At Au the isomer shift comes out as +5.57 mm/s.", "By Löwdin's projections in the DFT code, Au's d orbitals hold 9.63 electrons, and dxy + dx²−y² − (dxz + dyz)/2 − dz² is −0.01, with z along the axis of Vzz. These counts move charge from anions to cations, so they compare only between sites with like neighbours, and to about 0.03 electron. A positive imbalance makes Vzz more positive, but uneven p orbitals, which aren't counted, often outweigh it.", "The isomer shift is against a source in Pt, from the density at the nucleus by a straight line that is fitted to the measured shifts of 12 sites. It misses those by nearly a fifth of their range, so the shift isn't given as a value."]}, "run_times": {"this_property": ["r²SCAN single point with electric field gradients (6 atoms, 3,468 k-points): 80 s on 4 vCPUs (Intel Xeon).", "r²SCAN single point with electric field gradients on a coarser k-mesh as a check (6 atoms, 1,800 k-points): 23 s on 4 vCPUs (Intel Xeon).", "r²SCAN single point (6 atoms, 864 k-points): 28 s on 4 vCPUs (Intel Xeon).", "Together these used 8.7 vCPU-minutes."]}}